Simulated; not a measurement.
{"formula": "Y2S3", "space_group": "Ia-3", "property": "refractive index and optical absorption", "method": {"name": "r²SCAN+rVV10 by independent particles, moved to HSE06's gap, without excitons, local fields, phonons or spin–orbit coupling", "program": "dft", "known_error": "In our tests on 54 crystals with direct gaps over 1.2 eV, it missed the refractive index measured below the gap by 3% on average, while Abbe numbers were about a quarter too high, and absorption near the edge was often only half the measured."}, "notes": ["The onsets share the error of HSE06's gap. In our tests on 150 semiconductors to which it gave 1 to 4 eV, HSE06 missed the measured gap by 0.3 eV on average, and was up to about 1 eV too narrow in ionic ones.", "The remaining notes are on the crystal's structure and ground state.", "The gap in r²SCAN+rVV10 is typically 20 to 30% too narrow, by our tests."], "caution": "The crystal's structure or ground state is in some doubt; see the notes after the results.", "values": {"refractive_index_at_long_wavelengths": 2.32, "electronic_permittivity": 5.4, "refractive_index_at_589_nm": 2.44, "abbe_number": 15, "onset_of_direct_absorption_at_1_per_μm_eV": 3.79, "onset_above_band_gap_eV": 0.65, "onset_of_direct_absorption_at_10_per_μm_eV": 4.06, "direct_absorption_at_589_nm_per_μm": 0, "efficiency_of_an_ideal_solar_cell_0.5_μm_thick_by_direct_absorption_percent": 0.4}, "measured": ["Measured on Y2S3 (P21/m): refractive index 2.61 (at 589 nm).", "Measured on Y2S3 (P21/m): refractive index 2.61 (at 589 nm, only one index listed)."], "structure": {"cell": {"a": 12.659}, "sites": [["Y", "8a", 0, 0, 0], ["Y", "24d", 0.2975, 0, 0.25], ["S", "48e", 0.0895, 0.1435, 0.6332]], "relaxed_in": "r²SCAN+rVV10", "starting_structure": "a guess, made by putting other elements into another crystal's structure, and relaxing or resizing it with learned potentials"}, "ground_state": {"method": "r²SCAN+rVV10", "program": "dft", "energy_above_hull_meV_per_atom": 13, "magnetic_order": "none"}, "notes_on_the_results": {"notes": ["Every transition is moved up by 0.59 eV, which makes the least direct gap 3.14 eV, as in HSE06. That is also its band gap.", "The transition across r²SCAN+rVV10's least direct gap, at Γ, is forbidden or nearly so: its Kane energy 2|p|²/m is under 0.01 eV. The first transition at that point whose mean Kane energy is 1 eV or more lies 0.67 eV higher.", "Direct absorption that is under 1 per μm, but can still matter in a thick piece, begins at the least direct gap of 3.14 eV.", "Up to 10 eV, the mean ε₂, smoothed by 0.1 eV, has peaks of 8.3 at 4.8 eV and 8.1 at 7.7 eV.", "Sunlight (AM1.5G) offers 1.2 mA/cm² above the band gap of 3.14 eV, of which a film 500 nm thick on a mirror, with no reflection at its front, absorbs 0.2. With only the radiative loss of a perfect absorber with that gap, a film's efficiency would be 0.4%.", "The remaining notes are on the crystal's structure and ground state.", "The crystal lies 13 meV per atom above another structure of this formula, one from the Materials Project in space group Pnma."]}, "run_times": {"this_property": ["HSE06 single point with band energies (40 atoms, 3×3×3 k-mesh, bands at 3 k-points): 40 s on 32 vCPUs (Intel Xeon).", "r²SCAN+rVV10 single point with independent-particle optics (40 atoms, 3×3×3 k-mesh, 423 bands, k·p interpolation between the k-points): 76 s on 16 vCPUs (Intel Xeon).", "r²SCAN+rVV10 single point with independent-particle optics (40 atoms, 3×3×3 k-mesh, 1 k-point for the optics, 160 empty bands): 28 s on 16 vCPUs (Intel Xeon).", "Together these used 49 vCPU-minutes."]}}